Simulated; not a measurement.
{"formula": "BaIn3Sn2", "space_group": "C2/m", "property": "relaxed structure and formation energy", "method": {"name": "r²SCAN", "program": "dft", "known_error": "On alloys and other crystals with few anions or none in our tests, it missed measured formation enthalpies by 0.05 eV per atom and volumes by 1.5% on average. Its competing phases and elements may have used any of our builds. Put on one zero, their energies agreed within 0.13 meV per atom in nine of ten, but about one magnetic run in fifty ended in another state."}, "notes": ["A learned potential took the relaxation's first steps, and DFT finished it. No distortion of lower symmetry was looked for, except any that an order of spins or orbitals brings, so the crystal may be unstable against one.", "The values with spin–orbit coupling rest on a further run, with no atom moved. All the others leave it out.", "The hull is built from a list of measured and predicted phases of these elements, in the same method. Most of those were relaxed by a learned potential and then loosely by DFT, which in a few left the potential's cell as it was.", "The states at the Fermi level are averaged over about 0.1 eV.", "A label such as In1 counts that element's sites, in the structure's order.", "The formation energy is relative to bcc Ba, tetragonal In and grey Sn.", "Our list of phases has no other structure of this formula, so none was compared.", "r²SCAN puts grey tin, the reference for Sn, about 0.1 eV per atom too far below white tin, the metal (against the real difference in Mehl et al., arXiv:2010.07168). So a metal's formation energy can be about 0.1 eV too high for each Sn atom, as our fit to measured intermetallics also finds, with a wide scatter. That changes its energy above the hull only where elemental Sn is a competing phase."], "structure": {"cell": {"a": 17.219, "b": 5.348, "c": 9.508, "beta": 121.42}, "sites": [["Ba", "4i", 0.1537, 0, 0.2214], ["In", "4i", 0.0417, 0, 0.7279], ["In", "4i", 0.2734, 0, 0.9768], ["In", "4i", 0.415, 0, 0.5054], ["Sn", "4i", 0.1698, 0, 0.6095], ["Sn", "4i", 0.472, 0, 0.1213]], "relaxed_in": "r²SCAN", "before_relaxation": {"source": "a calculated one from the Alexandria database", "space_group": "C2/m", "cell": {"a": 17.301, "b": 5.336, "c": 9.677, "beta": 121.88}, "sites": [["Ba", "4i", 0.15, 0, 0.2141], ["In", "4i", 0.0444, 0, 0.7223], ["In", "4i", 0.2766, 0, 0.9788], ["In", "4i", 0.4125, 0, 0.4983], ["Sn", "4i", 0.1779, 0, 0.61], ["Sn", "4i", 0.4768, 0, 0.1279]]}}, "values": {"formation_energy_eV_per_atom": -0.375, "energy_above_hull_meV_per_atom": 32, "cohesive_energy_eV_per_atom": 3.0, "band_gap_eV": 0.0, "states_at_fermi_level_per_eV_per_atom": 0.33, "unenhanced_sommerfeld_coefficient_mJ_per_K2_per_mol_of_atoms": 0.78, "density_g_per_cm3": 6.39, "volume_Å3_per_atom": 31.13, "magnetic_order": "none", "formation_energy_with_spin_orbit_eV_per_atom": -0.378, "band_gap_with_spin_orbit_eV": 0.0, "states_at_fermi_level_with_spin_orbit_per_eV_per_atom": 0.34, "dimensions_of_bonding": 3, "is_polar": false, "nearest_neighbours_Å": {"In–In": 2.89, "Sn–Sn": 2.93, "In–Sn": 2.95, "Ba–Sn": 3.55}, "neighbours": {"Ba": "7 Sn at 3.55 to 3.89 Å and 6 In at 3.64 to 4.04 Å", "In1": "4 Sn (1 at 2.95, 2 at 3.10 and 1 at 3.37 Å), 6 In (2 at 3.40, 1 at 3.42 and 3 at 3.79 Å) and 2 Ba at 3.64 and 4.04 Å [2 more In at 3.98 Å]", "In2": "3 In (2 at 2.89 and 1 at 3.42 Å), 2 Sn at 2.95 and 2.98 Å and 3 Ba (1 at 3.83 and 2 at 3.84 Å)", "In3": "3 Sn (2 at 2.97 and 1 at 3.03 Å), 5 In (1 at 2.98, 2 at 3.40 and 2 at 3.79 Å) and 1 Ba at 3.86 Å", "Sn1": "5 In (4 at 2.95 to 2.98 and 1 at 3.37 Å) and 3 Ba (1 at 3.55 and 2 at 3.73 Å)", "Sn2": "1 Sn at 2.93 Å, 4 In (1 at 2.95, 1 at 3.03 and 2 at 3.10 Å) and 4 Ba (2 at 3.84 and 2 at 3.89 Å)"}, "lowest_mixture_of_other_formulas": [{"formula": "BaIn4", "space_group": "I4/mmm", "share_of_atoms": 0.625, "formation_energy_eV_per_atom": -0.513, "structure_is_from": "the Materials Project"}, {"formula": "Sn", "share_of_atoms": 0.25}, {"formula": "BaSn2", "space_group": "P-3m1", "share_of_atoms": 0.125, "formation_energy_eV_per_atom": -0.696, "structure_is_from": "the Materials Project"}], "energy_above_that_mixture_meV_per_atom": 32}, "notes_on_the_results": {"notes": ["The relaxed crystal is itself among the listed phases, one from Alexandria.", "No moments survive from a start with parallel spins."]}, "run_times": {"relaxation_and_ground_state": ["The learned potential PET-MAD, first guess at the structure, which DFT may not use (12 atoms): 16 s on 4 vCPUs (AMD EPYC).", "r²SCAN single point, 2 runs (12 atoms): 19 s (96 k-points, light settings) and 23 s (36 k-points, spin-polarised) on 4 vCPUs (AMD EPYC).", "r²SCAN single point, 2 runs (12 atoms): 13 s (96 k-points, spin-polarised, light settings) and 15 s (240 k-points) on 16 vCPUs (AMD EPYC).", "r²SCAN relaxation (12 atoms, 120 k-points, 6 steps): 19 s on 16 vCPUs (AMD EPYC).", "r²SCAN single point with band energies (12 atoms, 135 k-points, bands at 164 k-points): 29 s on 16 vCPUs (AMD EPYC).", "r²SCAN single point with density of states (12 atoms, 54 k-points, 432-point k-mesh for the density of states): 21 s on 16 vCPUs (AMD EPYC).", "r²SCAN+SOC single point with density of states (12 atoms, 54 k-points, 432-point k-mesh for the density of states): 78 s on 16 vCPUs (AMD EPYC).", "Together these used 51 vCPU-minutes."]}}